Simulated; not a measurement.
{"formula": "VFeZn2", "space_group": "I4/mmm", "property": "electric field gradients and quadrupole couplings", "method": {"name": "r²SCAN", "program": "dft", "known_error": "In our tests on 74 crystals, none a known magnet or with a U, 83 quadrupole couplings lay typically 10% from the measured ones, but small ones can be far off, and in four salts with nearly degenerate d orbitals Fe's Mössbauer splittings were mostly 1.6 to 3 times too large."}, "notes": ["The gradients are for atoms at rest. Vzz is the tensor's principal value of largest size. A coupling is the size of eQVzz/h, for the isotope's tabulated quadrupole moment Q (Stone, IAEA, INDC(NDS)-0833, 2021). A site's number counts its element's sites in the structure's order.", "The gradients are those of the magnetic state, whose order, uneven filling of the orbitals or slight distortion can give a site a gradient or an asymmetry that the structure's symmetry forbids. Where it makes a site's atoms differ, the largest is given. An NQR line leaves out the hyperfine field of that order, which would split it.", "The remaining notes are on the crystal's structure and ground state.", "r²SCAN puts the magnetic metals Cr, Fe and Co too low in energy beside many of their compounds, so one that has been made can seem unstable, most of all where that element is among its competing phases.", "r²SCAN can give a metal moments that are too large, or that the real one lacks, and can choose the wrong order."], "caution": "Some of these results are doubtful; see the notes after them.", "structure": {"cell": {"a": 4.209, "c": 11.899}, "sites": [["V", "4e", 0, 0, 0.138], ["Fe", "4d", 0, 0.5, 0.25], ["Zn", "4c", 0, 0.5, 0], ["Zn", "4e", 0, 0, 0.3704]], "relaxed_in": "r²SCAN", "starting_structure": "a calculated one from the Alexandria database"}, "values": {"sites": {"V": {"Vzz_1e21_V_per_m2": -2.04, "asymmetry": 0.0, "Vzz_axis": "along c (towards a neighbouring Zn)", "isotope": "51V", "quadrupole_coupling_size_MHz": 2.57, "highest_NQR_line_MHz": 0.55}, "Fe": {"Vzz_1e21_V_per_m2": 1.98, "asymmetry": 0.0}, "Zn1": {"Vzz_1e21_V_per_m2": 4.29, "asymmetry": 0.69, "isotope": "67Zn", "quadrupole_coupling_size_MHz": 12.7, "highest_NQR_line_MHz": 3.52}, "Zn2": {"Vzz_1e21_V_per_m2": 2.64, "asymmetry": 0.0, "isotope": "67Zn", "quadrupole_coupling_size_MHz": 7.79, "highest_NQR_line_MHz": 2.34}}}, "ground_state": {"method": "r²SCAN", "program": "dft", "energy_above_hull_meV_per_atom": 47, "magnetic_order": "ferrimagnetic"}, "notes_on_the_results": {"notes": ["By Löwdin's projections, V's d orbitals hold 4.20 electrons, and dxy + dx²−y² − (dxz + dyz)/2 − dz² is −0.05, with z along the axis of Vzz. These counts move charge from anions to cations, so they compare only between sites with like neighbours, and to about 0.03 electron. A positive imbalance makes Vzz more positive, but uneven p orbitals, which aren't counted, often outweigh it.", "At Fe, Zn1 and Zn2, a coarser mesh of k-points may change the gradient by up to a quarter, or by 0.04 × 10²¹ V/m² where it is small.", "The remaining notes are on the crystal's structure and ground state.", "The crystal's relaxation moved far from the starting structure."]}, "run_times": {"this_property": ["r²SCAN single point with electric field gradients, 2 runs (8 atoms, spin-polarised): 38 s (1,944 k-points) and 68 s (4,000 k-points) on 16 vCPUs (AMD EPYC).", "r²SCAN single point (8 atoms, 864 k-points, spin-polarised): 84 s on 4 vCPUs (AMD EPYC).", "Together these used 34 vCPU-minutes."]}}